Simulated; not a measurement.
{"formula": "Sc5SeS4", "space_group": "R-3m", "property": "Bader charges", "method": {"name": "r²SCAN, with Bader's analysis of the density", "program": "our DFT code", "known_error": "In our tests on over 100 crystals, our DFT code's and VASP's mean charges of an element differed by 0.01 e in the median, and by about 0.3 e at most, in perchlorates, where our DFT code's match a calculation with all the electrons."}, "notes": ["Sites are numbered by element in the order of the structure's list, and are given only where an element's atoms differ by 0.05 e or more.", "A Bader charge is not an oxidation state: in a salt it's usually smaller, and in an alloy it also counts how the atoms share the space.", "Our own script averages the atoms' charges, and gives any maximum of the density on a bond between two like atoms of a non-metal or metalloid to those atoms.", "Electrons between the atoms, as in an electride, count as an atom's unless the density has a maximum there."], "structure": {"cell": {"a": 3.717, "c": 45.606}, "sites": [["Sc", "3a", 0, 0, 0], ["Sc", "6c", 0, 0, 0.2045], ["Sc", "6c", 0, 0, 0.3995], ["Se", "3b", 0, 0, 0.5], ["S", "6c", 0, 0, 0.098], ["S", "6c", 0, 0, 0.3006]], "relaxed_in": "r²SCAN", "starting_structure": "a calculated one from the Alexandria database"}, "values": {"mean_charges_e": {"Sc": 1.62, "Se": -1.47, "S": -1.65}, "charges_of_unlike_sites_e": {"S1": -1.69, "S2": -1.61}, "mean_basin_volumes_Å3": {"Sc": 10.9, "Se": 28.3, "S": 24.8}}, "ground_state": {"method": "r²SCAN", "program": "our DFT code", "energy_above_hull_meV_per_atom": 33, "magnetic_order": "none"}, "run_times": {"this_property": ["Our DFT code, r²SCAN single point with Bader charges (10 atoms, 675 k-points): 27 s on 4 vCPUs (Intel Xeon)."]}}